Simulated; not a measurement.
{"material": "amorphous Ge₃₂Sb₃₀Se₁₉Te₁₉", "family": "selector and phase-change alloys", "design": {"base": "Ge", "second": "Se", "second_percent": 19, "third": "Te", "third_percent": 19, "fourth": "Sb", "fourth_percent": 30}, "nominal_atomic_percent": {"Ge": 32.0, "Sb": 30.0, "Se": 19.0, "Te": 19.0}, "method": "One cell of this glass, which learned potentials quenched from the melt and DFT then relaxed. One cell's values scatter about the glass's. The melts were cooled under a load, which was chosen to bring six trial glasses near their measured densities. So fast a quench leaves more disorder than a real glass has, and the composition may really crystallise or unmix. VASP then calculated the cells in r²SCAN+rVV10 at one k-point, without spin. A cell counts as relaxed if no force is over 0.15 eV/Å. A learned potential proposes how the ions follow a strain or a field, and directions in which it slides are pinned. That can leave one cell's modulus a fifth too high. The moduli are Voigt's averages, an upper bound. Neighbours are counted within 0.4 Å of the sum of their covalent radii but not across four-membered rings, and their means are over the atoms. The mean bond length averages each kind of bond's median. The formation energy is from the elements' crystals and molecules, whose runs had their own cutoff and k-meshes, with no correction. The electrons' responses are plain r²SCAN's. The spectrum is of independent electrons on a finer mesh, with the empty bands raised by HSE06's shift. Tauc's line is fitted where α is 100,000 to 400,000 per cm. The index is at 1550 nm, from that spectrum alone. The index leaves out the defects' absorption, below the Tauc gap or under 0.25 eV in r²SCAN. A nearly gapless cell's index can be a fifth from the others'.", "check_against_measurements": {"summary": "Against measurements on chalcogenide films and glasses, this method's mean error, and its root-mean-square error in a change, were: density 3% low and 4% (32 cases, and 1 with no value); Young's modulus 14% low and 20% (32 cases); index 7% high and 11% (18 cases); dielectric constant κ 4% high and 24% (8 cases, and 2 with no value); Tauc gap 22% low and 29% (27 cases). Over amorphous materials of all sorts, they were 1% high and 2% for 50 bond lengths, and 1% high and 13% for 53 coordination numbers. Between like materials the Tauc gap did no better than predicting no change. There were too few cases to judge dielectric constant κ. No formation energy or thermal conductivity was compared.", "properties": {"density": {"bar": "met", "least_change_taken_as_resolved": "10%"}, "Young's modulus": {"bar": "missed, with an error in a change of 20%, against a bar of 13% and 44% for predicting no change", "least_change_taken_as_resolved": "22%"}, "refractive index": {"bar": "missed, with an error in a change of 11%, against a bar of 3.5% and 22% for predicting no change", "least_change_taken_as_resolved": "13%"}, "mean bond length": {"bar": "missed, with an error in a change of 2.7% among films, against a bar of 2% and 22% for predicting no change", "least_change_taken_as_resolved": "4%"}, "mean coordination number": {"bar": "missed, with an error in a change of 13% (15% among films), against a bar of 10% and 69% for predicting no change", "least_change_taken_as_resolved": "17%"}}, "failed": {"Tauc gap, between like materials": "an error in a change of 29%, against a bar of 9% and 24% for predicting no change"}}, "atoms_in_the_cell": {"Ge": 32, "Sb": 30, "Se": 19, "Te": 19}, "density_g_per_cm3": 5.551, "youngs_modulus_gpa": 32.245, "mean_coordination": 3.08, "mean_bond_length_angstrom": 2.69, "formation_energy_ev_per_atom": 0.017, "refractive_index": 5.013, "tauc_gap_ev": 0.472, "bulk_modulus_gpa": 24.165, "shear_modulus_gpa": 12.619, "hse06_gap_between_levels_at_gamma_ev": 0.362, "failures": ["It gave no response to a field. Its gap in r²SCAN is under 0.25 eV, which is too narrow for a finite field."], "structure_from_the_learned_potential": {"cubic_cell_side_angstrom": 14.353, "positions_angstrom": {"Ge": [[3.623, 2.903, 5.169], [9.687, 1.64, 11.091], [4.528, 4.037, 12.741], [2.779, 10.52, 13.293], [0.099, 4.805, 4.589], [10.922, 0.392, 12.85], [10.673, 11.392, 11.239], [3.393, 6.946, 0.393], [12.884, 14.098, 9.872], [0.703, 9.003, 3.348], [13.287, 0.551, 12.147], [3.295, 13.365, 8.443], [12.009, 2.904, 8.113], [0.099, 2.521, 7.955], [9.286, 8.019, 4.306], [2.762, 6.637, 10.941], [8.222, 6.972, 2.235], [13.718, 6.085, 8.708], [3.922, 10.945, 2.196], [0.388, 12.009, 0.624], [11.271, 7.11, 5.627], [8.314, 7.859, 7.952], [11.432, 3.285, 10.518], [7.856, 0.174, 5.411], [4.66, 10.601, 10.198], [7.796, 2.898, 12.022], [4.156, 10.205, 6.264], [1.15, 8.042, 1.032], [0.935, 14.045, 13.568], [9.184, 0.471, 8.964], [13.383, 8.632, 5.288], [1.519, 11.295, 2.735]], "Sb": [[0.359, 3.854, 0.716], [1.538, 13.124, 4.677], [11.566, 4.417, 5.901], [6.172, 10.894, 12.788], [8.844, 3.466, 5.519], [7.012, 8.334, 5.688], [6.533, 5.487, 5.542], [6.21, 0.893, 3.436], [10.06, 8.941, 14.323], [8.355, 5.512, 12.244], [7.952, 3.064, 2.56], [5.213, 12.609, 0.543], [12.13, 10.907, 6.144], [7.198, 11.131, 3.707], [6.117, 5.327, 2.692], [7.4, 13.335, 11.923], [10.438, 10.444, 3.806], [9.705, 12.502, 13.509], [12.15, 6.614, 2.541], [6.332, 6.266, 10.292], [1.008, 9.576, 8.952], [4.796, 8.447, 2.356], [3.522, 14.185, 12.592], [7.271, 1.629, 14.275], [5.613, 3.137, 10.463], [12.535, 0.332, 2.298], [7.691, 13.286, 1.869], [7.143, 1.658, 7.51], [10.084, 6.073, 0.596], [11.443, 0.322, 7.562]], "Se": [[2.292, 4.815, 12.701], [10.833, 5.502, 10.903], [5.417, 12.128, 8.469], [12.403, 12.438, 0.917], [0.362, 9.892, 13.762], [12.292, 9.342, 2.312], [3.488, 8.804, 8.77], [0.538, 7.662, 7.005], [12.857, 11.691, 10.312], [8.136, 12.188, 5.888], [0.617, 0.282, 8.702], [1.986, 11.436, 6.657], [4.732, 11.953, 4.27], [13.3, 13.016, 4.823], [3.736, 8.348, 12.632], [7.464, 8.781, 0.781], [7.992, 5.522, 8.406], [13.464, 2.914, 11.809], [5.893, 5.673, 13.744]], "Te": [[13.556, 6.564, 0.044], [3.012, 8.125, 4.557], [4.408, 2.035, 0.103], [4.428, 0.646, 6.561], [10.262, 0.971, 4.747], [7.184, 9.03, 10.005], [0.18, 7.579, 10.909], [4.049, 4.937, 6.902], [3.328, 1.406, 10.239], [1.545, 4.441, 8.903], [10.698, 1.897, 0.549], [8.744, 12.219, 9.503], [10.647, 8.812, 11.555], [0.99, 0.902, 1.579], [2.185, 11.771, 10.95], [2.097, 4.973, 2.624], [0.935, 2.35, 5.442], [10.894, 8.409, 7.922], [12.769, 3.599, 2.83]]}}, "structure_relaxed_by_dft": {"cubic_cell_side_angstrom": 14.361, "positions_angstrom": {"Ge": [[3.743, 3.048, 5.29], [9.731, 1.562, 11.015], [4.434, 4.037, 12.658], [2.828, 10.547, 13.357], [0.134, 4.795, 4.589], [10.95, 0.393, 12.824], [10.618, 11.444, 11.199], [3.386, 7.009, 0.396], [12.863, 14.107, 9.838], [0.538, 8.955, 3.285], [13.327, 0.522, 12.101], [3.317, 13.291, 8.501], [11.999, 2.96, 7.988], [0.084, 2.509, 7.883], [9.337, 8.076, 4.337], [2.808, 6.675, 10.962], [8.246, 7.007, 2.293], [13.73, 6.044, 8.705], [3.844, 10.964, 2.162], [0.322, 11.94, 0.545], [11.264, 7.169, 5.731], [8.403, 7.932, 8.102], [11.433, 3.266, 10.443], [7.897, 0.169, 5.46], [4.656, 10.516, 10.259], [7.756, 2.802, 11.88], [4.089, 10.162, 6.231], [1.125, 8.106, 0.943], [0.933, 14.029, 13.595], [9.21, 0.285, 8.958], [13.387, 8.586, 5.36], [1.422, 11.225, 2.681]], "Sb": [[0.529, 3.757, 0.736], [1.48, 13.069, 4.588], [11.526, 4.459, 5.744], [6.09, 11.117, 12.952], [8.727, 3.601, 5.642], [7.12, 8.424, 5.807], [6.492, 5.603, 5.614], [6.285, 0.957, 3.495], [10.018, 9.088, 0.082], [8.402, 5.364, 12.338], [8.096, 3.159, 2.813], [5.158, 12.774, 0.695], [12.092, 10.876, 6.177], [7.08, 11.139, 3.644], [6.175, 5.335, 2.758], [7.218, 13.595, 11.976], [10.503, 10.458, 3.733], [9.555, 12.595, 13.409], [12.253, 6.578, 2.52], [6.46, 6.197, 10.351], [1.039, 9.574, 8.898], [4.77, 8.487, 2.331], [3.515, 14.146, 12.653], [7.196, 1.453, 14.109], [5.57, 3.113, 10.333], [12.532, 0.272, 2.266], [7.735, 13.35, 1.944], [7.136, 1.58, 7.634], [10.107, 6.17, 0.61], [11.422, 0.333, 7.431]], "Se": [[2.192, 4.832, 12.634], [10.858, 5.448, 11.057], [5.433, 12.105, 8.531], [12.357, 12.486, 0.774], [0.286, 9.867, 13.631], [12.359, 9.329, 2.207], [3.455, 8.724, 8.717], [0.554, 7.554, 6.98], [12.829, 11.711, 10.277], [8.101, 12.167, 5.836], [0.581, 0.286, 8.641], [1.933, 11.422, 6.637], [4.678, 11.971, 4.312], [13.271, 13.03, 4.834], [3.825, 8.422, 12.662], [7.4, 8.737, 0.773], [8.23, 5.565, 8.495], [13.507, 2.894, 11.685], [5.79, 5.707, 13.624]], "Te": [[13.63, 6.399, 0.042], [2.935, 8.132, 4.467], [4.352, 2.091, 0.073], [4.48, 0.698, 6.635], [10.273, 1.04, 4.709], [7.2, 9.001, 10.168], [0.234, 7.553, 10.894], [3.975, 5.08, 7.076], [3.304, 1.34, 10.298], [1.567, 4.412, 8.893], [10.729, 1.944, 0.509], [8.836, 12.06, 9.342], [10.781, 8.875, 11.71], [1.059, 0.778, 1.674], [2.162, 11.751, 10.992], [2.183, 4.941, 2.678], [1.082, 2.361, 5.423], [10.991, 8.512, 8.021], [12.843, 3.547, 2.803]]}}, "run_times": ["melt and quench on a learned NEP in LAMMPS, and an anneal on PET-MAD-S 1.6, 6 runs (100 atoms): 1,078 to 1,166 s each on 4 vCPUs (AMD EPYC).", "r²SCAN+rVV10 relaxation in VASP, 6 runs (100 atoms): 476 to 1,436 s each on 16 vCPUs (AMD EPYC, Intel Xeon).", "r²SCAN response to a field in VASP (100 atoms): 3,689 s on 16 vCPUs (AMD EPYC).", "r²SCAN+rVV10 force constants in VASP (100 atoms): 466 s on 16 vCPUs (Intel Xeon).", "r²SCAN+rVV10 elastic constants in VASP, 6 runs (100 atoms): 625 to 1,581 s each on 16 vCPUs (AMD EPYC, Intel Xeon).", "HSE06 levels in VASP, 4 runs (100 atoms): 151 to 198 s each on 16 vCPUs (AMD EPYC, Intel Xeon).", "r²SCAN optical spectrum in VASP, 4 runs (100 atoms): 442 to 545 s each on 16 vCPUs (AMD EPYC, Intel Xeon).", "r²SCAN response to a field in VASP, with no result, 3 runs: 76 to 94 s each on 16 vCPUs (AMD EPYC, Intel Xeon)."]}